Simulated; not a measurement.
{"formula": "RhIrZn4Si2", "space_group": "P-6m2", "property": "Bader charges", "method": {"name": "r²SCAN, with Bader's analysis of the density", "program": "our DFT code", "known_error": "In our tests on over 100 crystals, our DFT code's and VASP's mean charges of an element differed by 0.01 e in the median, and by about 0.3 e at most, in perchlorates, where our DFT code's match a calculation with all the electrons."}, "notes": ["Sites are numbered by element in the order of the structure's list, and are given only where an element's atoms differ by 0.05 e or more.", "A Bader charge is not an oxidation state: in a salt it's usually smaller, and in an alloy it also counts how the atoms share the space.", "Our own script averages the atoms' charges, and gives any maximum of the density on a bond between two like atoms of a non-metal or metalloid to those atoms.", "Electrons between the atoms, as in an electride, count as an atom's unless the density has a maximum there.", "The values leave out spin–orbit coupling."], "values": {"mean_charges_e": {"Rh": -1.44, "Ir": -2.24, "Zn": 0.43, "Si": 0.98}, "charges_of_unlike_sites_e": {"Si1": 0.66, "Si2": 1.31}, "mean_basin_volumes_Å3": {"Rh": 19.1, "Ir": 23.0, "Zn": 12.5, "Si": 12.2}}, "structure": {"cell": {"a": 4.039, "c": 8.243}, "sites": [["Rh", "1a", 0, 0, 0], ["Ir", "1d", "1/3", "2/3", 0.5], ["Zn", "2g", 0, 0, 0.3216], ["Zn", "2h", "1/3", "2/3", 0.1747], ["Si", "1e", "2/3", "1/3", 0], ["Si", "1f", "2/3", "1/3", 0.5]], "relaxed_in": "r²SCAN", "starting_structure": "a calculated one from the Open Quantum Materials Database"}, "ground_state": {"method": "r²SCAN", "program": "our DFT code", "energy_above_hull_meV_per_atom": 2, "magnetic_order": "none"}, "run_times": {"this_property": ["Our DFT code, r²SCAN single point with Bader charges (8 atoms, 864 k-points): 27 s on 4 vCPUs (AMD EPYC)."]}}